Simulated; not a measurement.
{"formula": "Pr7SiBr12", "space_group": "R-3", "property": "orbital make-up of the electronic states", "method": {"name": "r²SCAN+rVV10, with Löwdin's projections of the states", "program": "our DFT code", "known_error": "In our tests on 61 crystals, our DFT code and VASP agreed within 0.05 eV on a centre and 1 point on a share nine times in ten, but another choice of orbitals often changes a share by 10 to 60% of itself, and typically moves a centre by 0.1 eV, or by 0.3 for an early metal's d and 0.7 for a metal's p."}, "notes": ["Our DFT code projects the states on free atoms' orbitals, made orthogonal by Löwdin's method, and our own script averages over energy, so counts and shares are approximate.", "A shell's centre is the mean energy of the middle 80% of its filled states, over all its element's atoms, and its marks are the means around their 10% and 90% points. Its count includes its share of the bonds, so a formally empty shell has one too.", "Energies are from the Fermi level, and states are counted down to −17 eV. A shell may have gaps between its marks, so its centre is a mean and needn't be a level. Weight in a distant band can pull a mark far out, and the centre too.", "Densities of states are of both spins, and are converged to about 5%, except beside narrow peaks and in dips. Those at the Fermi level are averaged over about 0.1 eV, so beside a steep edge they take in its tail.", "The rest of the states lies in shells that aren't named, such as most elements' outer s, or in no orbital, as between the atoms. Most metals' empty p shells aren't projected on, so their neighbours' counts and shares take in part of that weight.", "The d shell of Pr is wide enough to take in part of the neighbours' states, so its weight in the filled states and at the Fermi level can be too high.", "These states are calculated without spin–orbit coupling, which would split Br 4p.", "The remaining notes are on the crystal's structure and ground state.", "Pr is calculated as trivalent, with its 4f electrons held in the core, so their moment and levels are left out. Its PAW file is pslibrary's, regenerated with an added f projector that was set by agreement with VASP."], "caution": "The crystal's structure or ground state is in some doubt; see the notes after the results.", "values": {"filled_shells": {"Pr 5d": {"electrons_per_atom": 2.0, "centre_eV": -3.16, "lower_mark_eV": -7.1, "upper_mark_eV": -0.2}, "Si 3p": {"electrons_per_atom": 2.9, "centre_eV": -1.95, "lower_mark_eV": -2.3, "upper_mark_eV": -1.8}, "Br 4p": {"electrons_per_atom": 5.3, "centre_eV": -4.94, "lower_mark_eV": -5.8, "upper_mark_eV": -4.1}}, "states_at_the_fermi_level_per_eV_per_atom": 0.4, "mean_states_per_eV_per_atom_in_ranges_from_the_fermi_level": {"−1.5 to 0 eV": 0.17, "−0.3 to 0 eV": 0.47, "0 to 0.3 eV": 0.25, "0 to 1.5 eV": 0.29}, "shares_at_the_fermi_level_percent": {"Pr 5d": 88, "Br 4p": 8, "the rest": 4}, "states_at_the_fermi_level_per_eV_per_atom_of_its_element": {"Pr 5d": 1.0, "Si 3p": 0.024, "Br 4p": 0.05}}, "structure": {"cell": {"a": 15.056, "c": 10.193}, "sites": [["Pr", "3a", 0, 0, 0], ["Pr", "18f", 0.0502, 0.1718, 0.3414], ["Si", "3b", 0, 0, 0.5], ["Br", "18f", 0.0222, 0.591, 0.1696], ["Br", "18f", 0.0534, 0.1862, 0.843]], "relaxed_in": "r²SCAN+rVV10", "starting_structure": "a calculated one from the Alexandria database"}, "ground_state": {"method": "r²SCAN+rVV10", "program": "our DFT code", "energy_above_hull_meV_per_atom": 19, "magnetic_order_without_4f_moments": "none"}, "notes_on_the_results": {"notes": ["Within 1.5 eV of the Fermi level the density of states, per eV and atom and averaged over about 0.1 eV, is highest (0.67) at +0.70 eV. It stays above half of that from +0.53 to +0.93 eV. Unaveraged, it is under 0.002, as in a gap or a very light band, from about −1.77 to −0.67 eV.", "The remaining notes are on the crystal's structure and ground state.", "In our runs, under 1% of the halogen-rich crystals that began from a measured structure were metals without moments. So the real crystal may distort, split its valences or take moments, and have a gap, though HSE06 seldom opened one in such a metal's own structure."]}, "run_times": {"this_property": ["Our DFT code, r²SCAN+rVV10 single point with density of states (20 atoms, 5×5×5 k-mesh, 8×8×8 k-mesh for the density of states): 2.1 min on 16 vCPUs (Intel Xeon)."]}}